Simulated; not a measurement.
{"formula": "Mg5In2", "space_group": "Ibam", "property": "surface energy and work function", "of": {"face": "(0 1 0)", "termination": "half a plane of Mg, with Mg at 1.25 Å and In at 1.72 Å beneath it as cut"}, "method": {"name": "r²SCAN on a slab", "program": "dft", "known_error": "In our r²SCAN tests, work functions were 0.2 eV too low on average and up to 0.7 (37 faces of 16 crystals), and five elements' mean surface energies within 21% of measurement; compounds' are untested."}, "notes": ["The surface stress is rough: in our test on one face of a metal, it went from 0.8 to 1.9 N/m with the mesh and the thickness.", "The cut leaves half of one plane on each side, and a face that ends in a whole plane can have very different values.", "The cut breaks 17.6 Mg–In (3.01 to 3.03 Å) and 17.6 Mg–Mg (3.16 to 3.46 Å) bonds per nm², for the two new faces together.", "The slab is bare and stoichiometric. A learned potential (PET-OMat) chose its cut and starting positions, from which r²SCAN relaxed it. A reconstruction may have been missed, and no other thickness was tried."], "structure": {"cell": {"a": 7.311, "b": 14.091, "c": 6.216}, "sites": [["Mg", "4a", 0, 0, 0.25], ["Mg", "8g", 0, 0.2327, 0.25], ["Mg", "8j", 0.1642, 0.4115, 0], ["In", "8j", 0.2326, 0.622, 0]], "relaxed_in": "r²SCAN", "starting_structure": "a calculated one from the Materials Project", "slab": {"atoms": 56, "thickness_A": 14.1, "surface_cell": {"a": 6.22, "b": 14.62, "gamma": 90.0}}}, "values": {"surface_energy_J_per_m2": 0.71, "work_function_eV": 3.7, "tensile_surface_stress_averaged_over_directions_N_per_m": 0.4, "outer_atoms_move_out_from_slab_middle_A": {"Mg": -0.2}}, "ground_state": {"method": "r²SCAN", "program": "dft", "energy_above_hull_meV_per_atom": 0, "magnetic_order": "none"}, "notes_on_the_results": {"notes": ["Another cut of this face gives 0.72 J/m², as the mean of its two sides."]}, "run_times": {"this_property": ["The learned potential PET-OMat, first guess at the structure, which DFT may not use (14 atoms): 8 s on 4 vCPUs (Intel Xeon).", "The learned potential PET-OMat, screening and relaxations of candidate slabs, 3 runs (at most 112 atoms): from 63 s (1 face) to 7.0 min (13 faces) on 16 vCPUs, summing to 10 min.", "r²SCAN relaxation in a fixed cell, 4 runs (cell with vacuum): from 32 s (28 atoms, 36 k-points, 5 steps) to 71 s (70 atoms, 10 k-points, 4 steps) on 16 vCPUs (AMD EPYC), summing to 3.3 min.", "r²SCAN single point, 8 runs: from 27 s (14 atoms, 810 k-points) to 1.8 min (70 atoms, 24 k-points, cell with vacuum) on 16 vCPUs (AMD EPYC), summing to 7.2 min.", "Together these used 5.5 vCPU-hours.", "These runs were for 4 cuts of its faces together."]}}